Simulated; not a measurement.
{"formula": "VCrB4", "space_group": "P6/mmm", "property": "Bader charges", "method": {"name": "r²SCAN, with Bader's analysis of the density", "program": "our DFT code", "known_error": "In our tests on over 100 crystals, our DFT code's and VASP's mean charges of an element differed by 0.01 e in the median, and by about 0.3 e at most, in perchlorates, where our DFT code's match a calculation with all the electrons."}, "notes": ["A Bader charge is not an oxidation state: in a salt it's usually smaller, and in an alloy it also counts how the atoms share the space.", "Our own script averages the atoms' charges, and gives any maximum of the density on a bond between two like atoms of a non-metal or metalloid to those atoms.", "Electrons between the atoms, as in an electride, count as an atom's unless the density has a maximum there.", "The remaining notes are on the crystal's structure and ground state.", "r²SCAN can give a metal moments that are too large, or that the real one lacks, and can choose the wrong order."], "structure": {"cell": {"a": 2.981, "c": 6.129}, "sites": [["V", "1a", 0, 0, 0], ["Cr", "1b", 0, 0, 0.5], ["B", "4h", "1/3", "2/3", 0.2496]], "relaxed_in": "r²SCAN", "starting_structure": "a calculated one from the Materials Project"}, "values": {"mean_charges_e": {"V": 1.35, "Cr": 1.11, "B": -0.61}, "mean_basin_volumes_Å3": {"V": 8.0, "Cr": 8.3, "B": 7.7}}, "ground_state": {"method": "r²SCAN", "program": "our DFT code", "energy_above_hull_meV_per_atom": 0, "magnetic_order": "antiferromagnetic"}, "run_times": {"this_property": ["Our DFT code, r²SCAN single point with Bader charges (12 atoms, 1,156 k-points, spin-polarised): 16 s on 16 vCPUs (AMD EPYC)."]}}